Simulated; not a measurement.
{"formula": "Mg2NiGe", "space_group": "P6_3/mmc", "property": "band gap", "method": {"name": "HSE06, without phonons or spin–orbit coupling", "program": "dft", "known_error": "In our tests HSE06 closed several narrow gaps, of up to 0.3 eV, and an optical one of 0.75 eV. A zero can also be false where the real crystal has a lower symmetry."}, "values": {"band_gap_eV": 0.0}, "structure": {"cell": {"a": 4.18, "c": 8.593}, "sites": [["Mg", "4f", "1/3", "2/3", 0.5866], ["Ni", "2c", "1/3", "2/3", 0.25], ["Ge", "2b", 0, 0, 0.25]], "relaxed_in": "r²SCAN", "starting_structure": "a calculated one from the Alexandria database"}, "ground_state": {"method": "r²SCAN", "program": "dft", "energy_above_hull_meV_per_atom": 96, "band_gap_eV": 0.0, "magnetic_order": "none"}, "run_times": {"this_property": ["HSE06 single point with band energies (8 atoms, 196 k-points, bands at 5 k-points): 30 s on 16 vCPUs (AMD EPYC)."]}}